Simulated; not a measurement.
{"formula": "K3Ca2IrO6", "space_group": "C2/m", "property": "relaxed structure and formation energy", "method": {"name": "r²SCAN", "program": "dft", "known_error": "On oxides and halides in our tests, it missed measured formation enthalpies by 0.07 eV per atom and volumes by 1% on average. Its competing phases and elements may have used any of our builds. Put on one zero, their energies agreed within 0.13 meV per atom in nine of ten, but about one magnetic run in fifty ended in another state."}, "notes": ["A learned potential took the relaxation's first steps, and DFT finished it. No distortion of lower symmetry was looked for, except any that an order of spins or orbitals brings, so the crystal may be unstable against one.", "The values with spin–orbit coupling rest on a further run, with no atom moved and the spins started along c. All the others leave it out.", "The hull is built from a list of measured and predicted phases of these elements, in the same method. Most of those were relaxed by a learned potential and then loosely by DFT, which in a few left the potential's cell as it was.", "In our tests the cohesive energies of 22 transition metals missed by 0.4 eV per atom on average, and a compound carries its elements' errors in proportion.", "A label such as K1 counts that element's sites, in the structure's order.", "The formation energy is relative to bcc K, fcc Ca, fcc Ir and O₂ molecules.", "Our list of phases has no other structure of this formula, so none was compared.", "Its gap is called direct or indirect in the zone of the magnetic cell, which is twice as large as the crystal's primitive cell and folds its bands.", "Its two gaps alone don't show whether spin–orbit coupling has inverted the bands.", "With spin–orbit coupling a gap in r²SCAN is usually too narrow, unless the bands are inverted, so it needn't be nearer the real one than the gap without.", "The magnetic orders were compared without spin–orbit coupling, which is strong on Ir, and can change which is lowest.", "r²SCAN can choose the wrong magnetic order, or give one to a crystal that really has none."], "caution": "Some of these results are doubtful; see the notes after them.", "structure": {"cell": {"a": 5.772, "b": 10.082, "c": 6.361, "beta": 107.71}, "sites": [["K", "2a", 0, 0, 0], ["K", "4g", 0, 0.3303, 0], ["Ca", "4h", 0, 0.1689, 0.5], ["Ir", "2d", 0, 0.5, 0.5], ["O", "4i", 0.2796, 0, 0.6812], ["O", "8j", 0.2107, 0.3524, 0.6876]], "relaxed_in": "r²SCAN", "before_relaxation": {"source": "a calculated one from the Alexandria database", "space_group": "C2/m", "cell": {"a": 5.868, "b": 10.159, "c": 6.43, "beta": 107.85}, "sites": [["K", "2a", 0, 0, 0], ["K", "4g", 0, 0.3329, 0], ["Ca", "4h", 0, 0.1667, 0.5], ["Ir", "2d", 0, 0.5, 0.5], ["O", "4i", 0.2715, 0, 0.6849], ["O", "8j", 0.2078, 0.3543, 0.6853]]}}, "values": {"formation_energy_eV_per_atom": -1.975, "energy_above_hull_meV_per_atom": 24, "cohesive_energy_eV_per_atom": 4.55, "band_gap_eV": 0.45, "gap_is_direct": true, "least_direct_gap_eV": 0.45, "density_g_per_cm3": 4.57, "volume_Å3_per_atom": 14.69, "magnetic_order": "antiferromagnetic", "kind_of_order_is_decided_in_this_method": true, "net_moment_μB_per_formula_unit": 0.0, "formation_energy_with_spin_orbit_eV_per_atom": -1.985, "band_gap_with_spin_orbit_eV": 0.29, "dimensions_of_bonding": 3, "is_polar": false, "nearest_neighbours_Å": {"Ir–O": 1.96, "Ca–O": 2.33, "K–O": 2.63}, "neighbours": {"K1": "6 O (4 at 2.63 and 2 at 2.95 Å)", "K2": "6 O (2 at 2.64, 2 at 2.66 and 2 at 2.85 Å)", "Ca": "6 O (2 at 2.33, 2 at 2.34 and 2 at 2.39 Å) [CaO₆ octahedron, angles 72 to 100°]", "Ir": "6 O (2 at 1.96 and 4 at 2.06 Å) [IrO₆ octahedron]", "O1": "1 Ir at 1.96 Å, 2 Ca at 2.39 Å and 3 K (2 at 2.66 and 1 at 2.95 Å)", "O2": "1 Ir at 2.06 Å, 2 Ca at 2.33 and 2.34 Å and 3 K (1 at 2.63, 1 at 2.64 and 1 at 2.85 Å)"}, "shortest_distances_of_other_pairs_Å": {"K–K": 3.31, "Ca–Ca": 3.32, "Ca–Ir": 3.34, "K–Ca": 3.57, "K–Ir": 3.59}, "lowest_mixture_of_other_formulas": [{"formula": "K3IrO4", "space_group": "I4/mmm", "share_of_atoms": 0.667, "formation_energy_eV_per_atom": -1.39, "structure_is_from": "Alexandria"}, {"formula": "CaO", "space_group": "Fm-3m", "share_of_atoms": 0.333, "formation_energy_eV_per_atom": -3.219, "structure_is_from": "the Materials Project"}], "energy_above_that_mixture_meV_per_atom": 24}, "notes_on_the_results": {"notes": ["Through its 6 O, Ca shares edges with 3 Ca and 3 Ir. Through its 6 O, Ir shares edges with 6 Ca. That count leaves out K.", "Without a U, the gap in r²SCAN of a compound with moments on an open d shell can be several times too narrow.", "By the formula's charges, its Ir has four 5d electrons, and in an octahedron spin–orbit coupling usually leaves such an ion with no moment (J = 0). So the real crystal may well have no moments on Ir, and no order of them. In our tests K₂OsBr₆ and Ba₂YIrO₆ kept their moments even with the coupling, though both are really non-magnetic (Warzanowski et al., doi:10.1103/PhysRevB.108.125120, 2023; and Hammerath et al., arXiv:1707.06027, 2017)."]}, "run_times": {"relaxation_and_ground_state": ["The learned potential PET-MAD, first guess at the structure, which DFT may not use (12 atoms): 7 s on 4 vCPUs (AMD EPYC).", "r²SCAN single point, 7 runs (12 atoms): from 12 s (80 k-points, light settings) to 51 s (60 k-points, spin-polarised) on 4 vCPUs (Intel Xeon), summing to 2.4 min.", "r²SCAN single point, 8 runs (spin-polarised): from 6 s (24 atoms, 40 k-points, light settings) to 31 s (24 atoms, 120 k-points) on 16 vCPUs, summing to 1.7 min.", "r²SCAN relaxation (12 atoms, 240 k-points, spin-polarised, 7 steps): 20 s on 16 vCPUs (Intel Xeon).", "r²SCAN single point with band energies, 3 runs (24 atoms, spin-polarised): from 15 s (40 k-points, bands at 16 k-points) to 55 s (120 k-points, bands at 131 k-points) on 16 vCPUs (Intel Xeon), summing to 1.9 min.", "r²SCAN+SOC single point with band energies, 2 runs (24 atoms, 40 k-points): 38 s (bands at 16 k-points) and 99 s (with a search for the band edges over many further k-points) on 16 vCPUs (Intel Xeon).", "Together these used 1.8 vCPU-hours."]}}